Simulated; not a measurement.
{"formula": "BiInS3", "space_group": "P2_1/m", "property": "surface energy and band edges", "of": {"face": "(0 0 1)", "termination": "S, with Bi at 1.65 Å beneath it as cut"}, "method": {"name": "r²SCAN+rVV10 on a slab, with HSE06 for the band edges that are marked so", "program": "dft", "known_error": "In our tests on ten faces, ionisation energies were on average 0.4 eV off in HSE06 and 0.8 in r²SCAN, and up to 1.1 and 1.7 too low (MgO), and seven faces' affinities 0.3 and 0.4 eV off on average, and up to 0.9 and 1.2; the surface energy is untested."}, "notes": ["The cut isn't flat, but goes round some atoms.", "The cut breaks 7.9 Bi–S (2.73 Å) bonds per nm², for the two new faces together.", "The slab is bare and stoichiometric. A learned potential (PET-OMat) chose its cut and starting positions, from which r²SCAN+rVV10 relaxed it, with its middle held. A reconstruction may have been missed.", "The remaining notes are on the crystal's structure and ground state.", "Without spin–orbit coupling, the gap in r²SCAN+rVV10 of a compound of Pb, Bi or Po can be far wider than the real one, as it is in PbTe and Bi₂Te₃.", "With spin–orbit coupling a gap in r²SCAN+rVV10 is usually too narrow, so it needn't be nearer the real one than the gap without."], "caution": "Some of these results are doubtful; see the notes after them.", "values": {"surface_energy_J_per_m2": 0.41, "ionisation_energy_eV": 6.23, "electron_affinity_eV": 4.65, "ionisation_energy_hse06_eV": 6.48, "electron_affinity_hse06_eV": 4.51, "gap_at_face_eV": 1.58, "tensile_surface_stress_averaged_over_directions_N_per_m": 0.6, "outer_atoms_move_out_from_slab_middle_A": {"S": -0.34}}, "structure": {"cell": {"a": 6.535, "b": 3.887, "c": 9.791, "beta": 92.66}, "sites": [["Bi", "2e", 0.1092, 0.25, 0.3512], ["In", "2e", 0.7436, 0.25, 0.9946], ["S", "2e", 0.0713, 0.25, 0.851], ["S", "2e", 0.4269, 0.25, 0.1474], ["S", "2e", 0.748, 0.25, 0.4799]], "relaxed_in": "r²SCAN+rVV10", "starting_structure": "a calculated one from the Materials Project", "slab": {"atoms": 30, "thickness_A": 29.3, "surface_cell": {"a": 3.89, "b": 6.53, "gamma": 90.0}}}, "ground_state": {"method": "r²SCAN+rVV10", "program": "dft", "energy_above_hull_meV_per_atom": 29, "magnetic_order": "none"}, "notes_on_the_results": {"notes": ["Relaxing moves S atoms by up to 1.1 Å, so the values are of a face that has rearranged, and may no longer end as it was cut.", "The values leave out spin–orbit coupling, which takes the crystal's gap from 1.58 to 1.08 eV, and can move both band edges.", "The remaining notes are on the crystal's structure and ground state.", "The crystal lies 29 meV per atom above another structure of this formula, one built by analogy with a form of InSbS₃, in space group Pnma."]}, "run_times": {"this_property": ["The learned potential PET-OMat, first guess at the structure, which DFT may not use (10 atoms): 7 s on 4 vCPUs (Intel Xeon).", "The learned potential PET-OMat, screening and relaxations of candidate slabs, 3 runs (at most 128 atoms): from 42 s (1 face) to 3.2 min (15 faces) on 16 vCPUs, summing to 5.0 min.", "r²SCAN+rVV10 relaxation in a fixed cell (20 atoms, 10 k-points, cell with vacuum, 7 steps): 76 s on 4 vCPUs (Intel Xeon Platinum 8259CL).", "r²SCAN+rVV10 relaxation in a fixed cell (30 atoms, 10 k-points, cell with vacuum, 7 steps): 18 s on 16 vCPUs (AMD EPYC).", "r²SCAN+rVV10 single point, 4 runs: from 11 s (10 atoms, 60 k-points) to 64 s (30 atoms, 12 k-points, cell with vacuum) on 4 vCPUs (Intel Xeon), summing to 1.9 min.", "r²SCAN+rVV10 relaxation in a fixed cell, 4 runs (cell with vacuum): from 21 s (20 atoms, 15 k-points, 10 steps) to 31 s (30 atoms, 10 k-points, 7 steps) on 16 vCPUs (AMD EPYC), summing to 1.7 min.", "r²SCAN+rVV10 single point, 4 runs (cell with vacuum): from 13 s (20 atoms, 24 k-points) to 20 s (40 atoms, 12 k-points) on 16 vCPUs (AMD EPYC), summing to 66 s.", "r²SCAN+rVV10 single point, 4 runs: from 8 s (10 atoms, 72 k-points) to 20 s (30 atoms, 4 k-points, cell with vacuum) on 4 vCPUs (AMD EPYC), summing to 57 s.", "r²SCAN+rVV10 single point with band energies, 3 runs (cell with vacuum): from 26 s (30 atoms, 18 k-points, bands at 21 k-points) to 33 s (40 atoms, 12 k-points, bands at 21 k-points) on 16 vCPUs (AMD EPYC), summing to 90 s.", "r²SCAN+rVV10 single point with band energies (10 atoms, 36 k-points, bands at 1 k-point): 8 s on 4 vCPUs (AMD EPYC).", "HSE06 single point with band energies (10 atoms, 36 k-points, bands at 5 k-points): 11 s on 16 vCPUs (AMD EPYC).", "HSE06 single point, 3 runs (cell with vacuum): from 29 s (20 atoms, 8 k-points) to 41 s (30 atoms, 4 k-points) on 16 vCPUs (AMD EPYC), summing to 1.7 min.", "Together these used 3.4 vCPU-hours.", "These runs were for 3 cuts of its faces together."]}}